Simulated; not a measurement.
{"reaction": "[MoF₂(H₂O)₄]⁺ + F⁻ ⇌ [MoF₃(H₂O)₃] + H₂O", "what": "Binding of F⁻, to give Mo(III) with 3 × fluoride, at a net charge of 0", "ligand": {"name": "fluoride", "as_a_neutral_molecule": "HF", "SMILES_without_its_movable_protons,_and_with_its_donors_numbered": "[F-:1]"}, "about": "An equilibrium in water at 25 °C and infinite dilution, of the sort that decides what wet etches, cleans and polishes dissolve and keep in solution. A complex here has one central atom, and is given in its lowest form found, with whatever number of bound waters that has. Ions and ligands are crossed to fill series, so many of these species would really precipitate, polymerise or react further, or form too slowly to be seen, and none of that is considered.", "series": ["Binding of F⁻, to give M(III) with 3 × fluoride, at a net charge of 0", "Binding of L, with a charge of −1, to give Mo(III) with 3 × L, at a net charge of 0", "Binding of F⁻, to give Mo(III) with n × fluoride, at a net charge of +3 − n"], "method": {"solvent": "There are two models of the water, both inside a continuum. The fuller one gives each solute 12 explicit outer waters, beyond any that are bound to its centre. The other has no outer waters. The continuum has no hydrogen bonds, and hydrates small or highly charged ions too weakly, so without outer waters a reaction that neutralises charge is often too favourable by many powers of ten.", "structures": "The learned potential OrbMol-v2, with a cheap continuum and corrections from DFT, searched the number of bound waters, the donors, the protons' places, the shape and the conformation. The lowest forms were then relaxed in B3LYP-D4 by PySCF, in C-PCM water with SMD's radii, with def2-SVP on H to F, def2-TZVP on heavier atoms (less the main groups' f functions), and diffuse functions on N, chalcogens and halogens. They were ranked by their free energy in ωB97M-V, the main method, less 8 kJ/mol for each bound water, which is our estimate of its gain from outer waters. The lowest was given outer waters, as were any close second and any likely form with one or two more bound waters, which may last only among outer ones. The lowest of those was then taken, by that method and the potential's vibrations, or by DFT's own where those were in doubt. It's used in every method. The model with no outer waters uses the form from which that cluster was begun, which needn't be its own lowest. Except under its clusters, a species is described below as it is with no outer waters.", "outer_waters": "The learned potential searched about 250 arrangements of the outer waters on that form, and B3LYP-D4 relaxed the whole of the likeliest cluster in which the solute keeps its protons and ligands. Its vibrations are from one-sided differences of DFT's forces, less the potential's estimate of their anharmonic error. A solute X has the chemical potential of X(H₂O)₁₂, less that of (H₂O)₁₂ at a twelfth of the liquid's concentration. One minimum so stands for the liquid's many arrangements. Bound waters may come off as it relaxes, which leaves more than 12 outer ones, and those further ones are subtracted at water's own chemical potential. The solute's conformation isn't searched again among the waters, so it may keep an inner hydrogen bond that they would really open. A free ligand, or an ion with only water's ligands, usually has the mean of two or three independent searches. Any CCSD(T) value with outer waters is ωB97M-V's, plus what CCSD(T) changes in the reaction without them, in which each proton is for this counted as H₃O⁺ less H₂O. There is none if a species has another form among the waters.", "free_energies": "All methods share the terms for nuclear motion: a rigid rotor with B3LYP-D4's unscaled harmonic vibrations, from differences of its forces, with Grimme's free-rotor entropy for modes under about 100 cm⁻¹. Small imaginary wavenumbers, which waters' nearly free turns often give, count as real. The terms include the spin's multiplicity and the symmetry number, which for a complex and its clusters is that of its donors on the nearest ideal polyhedron, halved if it's chiral and its ligand isn't. A linear complex has the whole molecule's, if that is larger. Other forms, conformers and orbital degeneracy aren't counted. Solutes are at 1 mol/L, and water is the pure liquid.", "stand_ins": "So it searched again, with a closed-shell element standing in for the centre, for the outer waters of [MoF₂(H₂O)₄]⁺, and for the outer waters of [MoF₃(H₂O)₃]. DFT relaxed both results with the real element, and the second was taken if it was clearly lower or a new form.", "energies": "Final energies are single points by PySCF, in the def2-TZVPD basis with density fitting, in SMD's continuum of water at 25 °C, with SMD18's radii for Br and I and at least 2 Å for each metal. Elements past Kr have def2's scalar-relativistic core potentials, and there is no other relativity, no spin–orbit coupling and no counterpoise correction. The second continuum is C-PCM, with 1.2 times the van der Waals radii (1.32 Å for H, and at least 2.4 Å for metals) and no surface tensions. The values in a vacuum are on the same structures. There most ions with two or more negative charges don't bind their last electrons, which only the basis holds in. Open shells are unrestricted. Several fillings of the centre's open shell were tried where its levels lie close.", "water": "With outer waters, a water molecule's chemical potential is the step from (H₂O)₁₂ to (H₂O)₁₃, by the means of about 16 searches of each. Without them, it's that of one molecule in the continuum, at 55.34 mol/L.", "properties": "Charges, spins and Wiberg's bond orders are of ωB97M-V's orbitals in SMD, in intrinsic atomic orbitals that are built on the free atoms' Hartree–Fock orbitals. The frontier levels are that calculation's too, where the lowest empty one is often a diffuse state, and the dipole is about the centre of mass.", "tests": "Of 464 species that were searched again with twice the starts, 13 came out over 14 kJ/mol lower with outer waters, which is 2.5 powers of ten in a constant, and 13 as much higher. The largest fall was 25 kJ/mol. Of 925 searches of outer waters on ions that had several, 1 ended over 25 kJ/mol above their middle one, or the lower of two. Such a stray is left out, but wouldn't be noticed in a complex with a ligand, which nearly always has only one. In 189 reactions with no outer waters, ωB97M-V/def2-QZVPPD was 2.9 kJ/mol from the main method on average (4.2% of their free energies' mean size). In 189 reactions with no outer waters, ωB97M-V by Psi4 was 0.9 kJ/mol from the main method on average (1.3% of their free energies' mean size).", "runs": "The runs below include those on rival forms, whose warnings needn't apply to the forms that are used."}, "results": [{"model": "with 12 outer waters", "equation": "[MoF₂(H₂O)₄]⁺ + F⁻ ⇌ [MoF₃(H₂O)₃] + H₂O", "known_error": "Against 553 binding constants that were measured, or follow from measured constants, ωB97M-V's values with 12 outer waters were 2.5 powers of ten off on average (50% of their mean size), with a mean error of +1.8. The other methods' average misses were: PBE0-D3(BJ) 3.3, r²SCAN-D4 2.9, CCSD(T) 2.5 (on 131). Between like-charged cases that differ only in the ion or the ligand, the 2741 changes were off by 67% of their measured mean size, and 92% of the 1754 of a power of ten or more had the right sign. Within one oxidation state, the 2708 changes were off by 67% of their measured mean size, and 92% of the 1736 of a power of ten or more had the right sign. The check of ωB97M-V, whose marks were 2 powers of ten, 50% and 85%, was missed. For the 270 with a ligand that we class, like this one, as binding by one donor, the mean error was +0.3, with a standard deviation of 1.9. For the 47 with this case's charges, the mean error was +0.0, with a standard deviation of 2.1. For the 44 with this ligand, the mean error was +0.1, with a standard deviation of 1.5. Too few have this ion to give an error for those.", "scatter": "Independent searches of one solute's outer waters scatter by about 6 kJ/mol, which here is a standard deviation of about 1.5 in the value.", "log₁₀ K of binding": {"ωB97M-V": 3.5, "PBE0-D3(BJ)": 3.3, "r²SCAN-D4": 3.9}, "agreement": "The 3 methods agree in sign, and span 0.6, or 17% of ωB97M-V's value. They share the structures and the model of the water, whose errors aren't in that spread."}, {"model": "with no outer waters", "equation": "[MoF₂(H₂O)₄]⁺ + F⁻ ⇌ [MoF₃(H₂O)₃] + H₂O", "known_error": "Against 553 binding constants that were measured, or follow from measured constants, ωB97M-V's values with no outer waters were 9.3 powers of ten off on average (185% of their mean size), with a mean error of +9.3. The other methods' average misses were: PBE0-D3(BJ) 10.0, r²SCAN-D4 10.1, LC-ωPBE-D3(BJ) 10.4, CCSD(T) 9.1 (on 188). Between like-charged cases that differ only in the ion or the ligand, the 2741 changes were off by 121% of their measured mean size, and 93% of the 1754 of a power of ten or more had the right sign. Within one oxidation state, the 2708 changes were off by 120% of their measured mean size, and 93% of the 1736 of a power of ten or more had the right sign. The check of ωB97M-V, whose marks were 2 powers of ten, 50% and 85%, was missed. For the 270 with a ligand that we class, like this one, as binding by one donor, the mean error was +6.9, with a standard deviation of 5.1. For the 47 with this case's charges, the mean error was +7.4, with a standard deviation of 4.2. For the 44 with this ligand, the mean error was +14.4, with a standard deviation of 3.7. Too few have this ion to give an error for those.", "log₁₀ K of binding": {"ωB97M-V": 15.5, "PBE0-D3(BJ)": 15.5, "r²SCAN-D4": 16.8, "LC-ωPBE-D3(BJ)": 14.7}, "agreement": "The 4 methods agree in sign, and span 2.1, or 14% of ωB97M-V's value. They share the structures and the model of the water, whose errors aren't in that spread.", "in_another_continuum": {"ωB97M-V in C-PCM": 17.9}}], "free_energy's_parts_kJ_per_mol": {"ωB97M-V energy in a vacuum": -581.9, "ωB97M-V SMD solvation": 493.7, "B3LYP-D4 nuclear motion, with spin and symmetry": -0.6, "total with no outer waters": -88.8, "ωB97M-V change to the model with outer waters": 68.9, "total with 12 outer waters": -19.8}, "species": [{"species": "[MoF₂(H₂O)₄]⁺", "spin": "quartet", "spins_tried": ["quartet"], "ωB97M-V_⟨S²⟩": 3.757, "coordination_number": 6, "shape": "octahedral", "opposite_each_other": ["F and H₂O", "F and H₂O", "H₂O and H₂O"], "bonds_to_the_centre": [{"donor": "F", "B3LYP-D4_lengths_Å": [1.987, 1.988], "ωB97M-V_bond_orders": [0.55, 0.55]}, {"donor": "H₂O", "B3LYP-D4_lengths_Å": [2.171, 2.172, 2.2, 2.2], "ωB97M-V_bond_orders": [0.33, 0.33, 0.29, 0.29]}], "ωB97M-V_charges_e": {"Mo": 1.56, "F, on average": -0.66, "H₂O, on average": 0.19}, "ωB97M-V_spin_on_the_centre": 2.8, "most_positive_proton": {"on": "O", "ωB97M-V_charge_e": 0.445, "B3LYP-D4_bond_length_Å": 0.973}, "ωB97M-V_levels_eV": {"highest filled": -8.351, "lowest empty": 0.425}, "ωB97M-V_dipole_D": 17.39, "ωB97M-V_SMD_solvation_energy_kJ_per_mol": -451.9, "B3LYP-D4_zero_point_energy_kJ_per_mol": 268.6, "symmetry_number": 2, "searched": {"relaxations by the learned potential": 132, "constitutions ranked by DFT": 4, "forms that DFT began to relax": 7}, "its_clusters_with_outer_waters": [{"hydrogen_bonds_given_to_the_outer_waters": 8, "hydrogen_bonds_taken_from_them": 3, "ωB97M-V_charge_on_them_e": 0.5, "B3LYP-D4_bonds_to_the_centre_Å": {"F": [2.025, 2.032], "H₂O": [2.141, 2.155, 2.156, 2.185]}, "ωB97M-V_chemical_potential_less_that_with_no_outer_waters_kJ_per_mol": -48.6}]}, {"species": "F⁻", "spin": "singlet", "ωB97M-V_most_negative_donor's_charge_e": -1.0, "ωB97M-V_levels_eV": {"highest filled": -10.196, "lowest empty": 3.901}, "ωB97M-V_dipole_D": 0.0, "ωB97M-V_SMD_solvation_energy_kJ_per_mol": -358.7, "B3LYP-D4_zero_point_energy_kJ_per_mol": 0.0, "symmetry_number": 1, "its_clusters_with_outer_waters": [{"hydrogen_bonds_given_to_the_outer_waters": 0, "hydrogen_bonds_taken_from_them": 5, "ωB97M-V_charge_on_them_e": -0.36, "ωB97M-V_chemical_potential_less_that_with_no_outer_waters_kJ_per_mol": -73.5}, {"hydrogen_bonds_given_to_the_outer_waters": 0, "hydrogen_bonds_taken_from_them": 4, "ωB97M-V_charge_on_them_e": -0.35, "ωB97M-V_chemical_potential_less_that_with_no_outer_waters_kJ_per_mol": -68.4}, {"hydrogen_bonds_given_to_the_outer_waters": 0, "hydrogen_bonds_taken_from_them": 4, "ωB97M-V_charge_on_them_e": -0.33, "ωB97M-V_chemical_potential_less_that_with_no_outer_waters_kJ_per_mol": -70.5}]}, {"species": "[MoF₃(H₂O)₃]", "spin": "quartet", "spins_tried": ["quartet"], "ωB97M-V_⟨S²⟩": 3.757, "coordination_number": 6, "shape": "octahedral", "opposite_each_other": ["F and H₂O", "F and H₂O", "F and H₂O"], "bonds_to_the_centre": [{"donor": "F", "B3LYP-D4_lengths_Å": [2.005, 2.005, 2.008], "ωB97M-V_bond_orders": [0.52, 0.52, 0.51]}, {"donor": "H₂O", "B3LYP-D4_lengths_Å": [2.219, 2.22, 2.222], "ωB97M-V_bond_orders": [0.28, 0.28, 0.28]}], "ωB97M-V_charges_e": {"Mo": 1.55, "F, on average": -0.68, "H₂O, on average": 0.17}, "ωB97M-V_spin_on_the_centre": 2.78, "most_positive_proton": {"on": "O", "ωB97M-V_charge_e": 0.441, "B3LYP-D4_bond_length_Å": 0.972}, "ωB97M-V_levels_eV": {"highest filled": -7.8, "lowest empty": 0.539}, "ωB97M-V_dipole_D": 20.43, "ωB97M-V_SMD_solvation_energy_kJ_per_mol": -286.0, "B3LYP-D4_zero_point_energy_kJ_per_mol": 207.0, "symmetry_number": 3, "searched": {"relaxations by the learned potential": 176, "constitutions ranked by DFT": 4, "forms that DFT began to relax": 10}, "B3LYP-D4_harmonic_wavenumbers_cm⁻¹": "75i 57 89 101 116 118 135 148 149 176 182 183 342 346 353 424 435 447 475 476 516 623 633 637 1583 1587 1590 3733 3734 3735 3804 3805 3805", "B3LYP-D4_atoms_Å": "Mo 0.000 0.000 0.000; F -0.928 0.262 1.761; F 1.711 0.783 0.691; F 0.510 -1.885 0.457; O -0.609 2.054 -0.581; O 1.003 -0.275 -1.963; O -1.894 -0.796 -0.838; H 0.522 -0.803 -2.623; H -2.298 -0.298 -1.569; H 0.105 2.711 -0.644; H -1.123 2.145 -1.401; H -1.888 -1.725 -1.124; H 1.274 0.537 -2.425", "its_clusters_with_outer_waters": [{"hydrogen_bonds_given_to_the_outer_waters": 6, "hydrogen_bonds_taken_from_them": 4, "ωB97M-V_charge_on_them_e": 0.22, "B3LYP-D4_bonds_to_the_centre_Å": {"F": [2.035, 2.043, 2.062], "H₂O": [2.141, 2.166, 2.175]}, "ωB97M-V_chemical_potential_less_that_with_no_outer_waters_kJ_per_mol": -59.5}], "the_first_cluster's_B3LYP-D4_atoms_Å": "Mo 0.000 0.000 0.000; F -0.975 0.367 1.749; F 1.587 1.177 0.590; F 0.877 -1.672 0.781; O -0.996 1.701 -0.836; O 1.029 -0.425 -1.869; O -1.669 -1.202 -0.679; H 0.611 -1.175 -2.358; H -2.477 -0.688 -0.974; H -0.704 2.625 -0.617; H -1.193 1.716 -1.808; H -1.406 -1.785 -1.433; H 1.155 0.331 -2.503; O -4.037 2.615 -0.317; H -3.548 2.564 0.554; H -4.946 2.865 -0.094; O -0.352 -2.647 -2.569; H -0.581 -3.146 -3.367; H 0.117 -3.272 -1.955; O 1.353 1.776 -3.372; H 2.026 1.824 -4.067; H 1.666 2.366 -2.628; O 2.034 3.183 -1.192; H 1.223 3.710 -1.014; H 1.973 2.452 -0.538; O 0.893 -3.946 -0.563; H 0.941 -3.118 -0.020; H 1.814 -4.199 -0.724; O -1.353 2.049 -3.476; H -0.381 1.975 -3.640; H -1.770 1.354 -4.007; O 1.335 2.811 2.694; H 2.182 3.275 2.769; H 1.444 2.202 1.924; O -2.675 4.231 -2.136; H -3.208 3.699 -1.500; H -2.271 3.558 -2.721; O -0.416 4.325 -0.541; H -0.618 4.523 0.403; H -1.236 4.485 -1.066; O -2.685 2.404 1.994; H -2.073 1.634 1.908; H -2.086 3.176 2.104; O -3.797 0.154 -1.501; H -4.621 -0.330 -1.338; H -3.919 1.033 -1.062; O -0.775 4.426 2.166; H -0.791 5.194 2.756; H 0.028 3.897 2.416"}], "run_times": ["a search by a learned potential (OrbMol-v2, with a cheap continuum), with single points and forces by B3LYP-D4 in C-PCM water in PySCF, 2 runs (13 to 15 atoms): 118 to 143 s each on 8 vCPUs (AMD EPYC).", "relaxation of the likeliest forms by B3LYP-D4 in C-PCM water, in PySCF, 2 runs (13 to 15 atoms): 367 to 564 s each on 8 vCPUs (AMD EPYC).", "a search by a learned potential (OrbMol-v2, with a cheap continuum), with single points by B3LYP-D4 in C-PCM water in PySCF (3 atoms): 18 s on 8 vCPUs (AMD EPYC).", "relaxation of the likeliest forms by B3LYP-D4 in C-PCM water, in PySCF (3 atoms): 17 s on 4 vCPUs (AMD EPYC).", "vibrations by B3LYP-D4 in C-PCM water, in PySCF (3 atoms): 5 s on 4 vCPUs (AMD EPYC).", "def2-TZVPD single points in PySCF, in four functionals in SMD water, and in ωB97M-V also in C-PCM and a vacuum, 10 runs (1 to 15 atoms): 8 to 352 s each on 4 vCPUs (AMD EPYC, Intel Xeon).", "vibrations by B3LYP-D4 in C-PCM water, in PySCF, 2 runs (13 to 15 atoms): 168 to 247 s each on 16 vCPUs (AMD EPYC).", "a search of outer waters by a learned potential (OrbMol-v2, with a cheap continuum), 5 runs (37 to 51 atoms): 409 to 707 s each on 32 vCPUs (AMD EPYC).", "relaxation with outer waters by B3LYP-D4 in C-PCM water, in PySCF, 7 runs (37 to 51 atoms): 219 to 1,225 s each on 16 vCPUs (AMD EPYC, Intel Xeon).", "a search of outer waters by a learned potential (OrbMol-v2, with a cheap continuum), with a closed-shell stand-in for the centre, 2 runs (49 to 51 atoms): 1,258 to 1,695 s each on 32 vCPUs (AMD EPYC).", "vibrations with outer waters by B3LYP-D4 in C-PCM water, in PySCF, 9 runs (37 to 51 atoms): 590 to 2,395 s each on 32 vCPUs (AMD EPYC).", "def2-TZVPD single points in PySCF, in three functionals in SMD water, 2 runs (49 to 51 atoms): 1,000 to 1,010 s each on 16 vCPUs (AMD EPYC).", "single point by B3LYP-D4 in C-PCM water, in PySCF (1 atoms): 10 s on 4 vCPUs (AMD EPYC).", "def2-TZVPD single points in PySCF, in three functionals in SMD water, 3 runs (37 atoms): 510 to 528 s each on 8 vCPUs (AMD EPYC)."]}